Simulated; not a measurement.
{"material": "amorphous WO₃", "defect": "Zr in place of W", "method": "These results are calculated by density functional theory, in the hybrid HSE06 unless a key names another functional. The film is modelled by 6 periodic cells, with no surface, which were chosen from 7 for a low energy and a wide gap. First the learned potential PET-MAD-S 1.6 quenched them from the melt at about 70 K/ps, with springs to keep hot anions from pairing. r²SCAN then aged each by keeping whichever of over 100 local disturbances lowered it, and r²SCAN+rVV10 relaxed it to zero stress. Plain r²SCAN then relaxed its atoms once more. Each site is a random W atom of a cell. The film only relaxes about the defect, and isn't melted or annealed with it, so an impurity that was there during growth may be bonded otherwise. Our plane-wave PAW DFT code relaxed each charge at fixed volume and spin, first in r²SCAN (500 eV) from distorted starts and from the neighbouring charges' structures, and then in HSE06 (450 eV) from the best of those, at Γ. Spin–orbit coupling and zero-point motion are left out. Charged cells have Kumagai and Oba's correction, and vertical levels that of Gake et al., both in our own code, with the film's dielectric constants from perturbation theory in r²SCAN, at Γ in one to three of its cells.", "known_error": "In our tests, mostly on vacancies, H and main-group guests in oxides and nitrides, a site's thermodynamic level in HSE06 moved by 0.05 eV in VASP at the same structures (root mean square), by 0.2 in a cell four times as large, and by 0.2 with 60% more starts, which moved a mean of six sites by 0.1. Most hardly moved, and a few by 1 eV or more. Those starts moved HSE06's vertical levels by 0.4 eV, and formation energies in both HSE06 and r²SCAN by 0.2, apart from two sites in Si₃N₄. Where we compared them, HSE06's gaps of such cells lay from about 1.5 eV under measured ones (SiO₂ and AlN) to about 1 over (Nb₂O₅), so whether a level near an edge is in a real film's gap isn't settled.", "check_against_measurements": "In HSE06, eleven vertical levels in amorphous oxides were 0.9 eV from measured absorption, photoemission and detrapping energies (root mean square), which misses our bar of 0.6, though an absorption also has the attraction that these leave out. The error in a change was 1.2 eV, against 2.1 for predicting none. HSE06's thermodynamic levels in two silicate glasses failed against redox potentials in melts: under 80% of pairs were in order, and changes were worse than predicting none. A melt compensates each charge and these cells don't, and the errors follow the defect's charge, by about 1 eV for each unit.", "definitions": "A level is the Fermi level at which two relaxed charges are equal in energy, whatever barrier lies between them. A vertical level keeps the atoms of its first charge, and has no attraction between electron and hole. Each method's edges are its own highest filled and lowest empty levels of the same cell with nothing added. They can be tail states, and they and the film's own traps can lie on the miscoordinated atoms that a fast quench leaves. U is the level at which a charge gains an electron less that at which it loses one. It is given only at sites where every carrier is on or beside the defect, and the spin on the Zr changes in both steps with no bond between anions made or broken, so its mean needn't be the difference of the mean levels. A carrier counts as spread if under about half of it lies in a sphere of 15 atoms' volume. So small a cell can't hold a shallow, hydrogen-like state. A state with no unpaired electron is spin-restricted. Each method has its own state of each charge, which is the lowest that it found, except that one with a spread carrier has to be 0.7 eV lower to count, and one with a carrier trapped elsewhere 0.5 eV. Charges that weren't tried can be lower, as the film itself can trap further carriers. A bond is any contact within 0.45 Å of the covalent radii's sum that no third atom bridges at over 80°. Formation energies have the Fermi level at the method's own valence edge, and exchange atoms with ω-Zr and bcc W. They leave out what the glass itself gained, where undoing the defect shows a gain. If the Zr held all the change, its formal valence would be the charge plus 6. An atom's spin or share is that in its Voronoi cell.", "charges_tried": ["0", "−1", "−2", "−3"], "site": "1 of 6", "place_angstrom": [1.76, 9.12, 12.82], "bonds_of_the_W_that_was_there_in_r2scan": "O at 1.76, O at 1.79, O at 1.87, O at 1.93, O at 2.04, O at 2.12 Å", "the_host_cells_atoms_by_number_of_bonds_in_r2scan": {"O": {"1": 15, "2": 64, "3": 2}, "W": {"4": 1, "5": 11, "6": 15}}, "structure_before_relaxing_made_from_the_r2scan_host": {"lattice_angstrom": [[7.698, -0.561, 0.898], [-0.561, 14.321, 0.004], [0.907, 0.011, 14.801]], "positions_angstrom": {"O1": [1.35, 9.5, 7.92], "O2": [3.73, 1.76, 2.95], "O3": [6.06, 6.35, 1.94], "O4": [3.58, 9.76, 12.14], "O5": [6.29, 10.19, 11.89], "O6": [10.1, 3.61, 9.81], "O7": [5.3, 1.0, 10.21], "O8": [7.81, 2.11, 10.06], "O9": [10.26, 9.09, 4.66], "O10": [-0.92, -0.09, 4.93], "O11": [8.85, 5.37, 15.01], "O12": [6.98, 7.35, 10.54], "O13": [1.47, 10.93, 5.85], "O14": [10.16, 1.88, 11.82], "O15": [6.04, 0.47, 13.98], "O16": [12.64, 7.96, 5.04], "O17": [3.41, 7.59, 2.33], "O18": [2.94, 11.73, 7.85], "O19": [9.33, 4.67, 7.25], "O20": [7.71, 2.51, 12.82], "O21": [6.68, 5.74, 7.9], "O22": [13.32, 10.51, 4.89], "O23": [8.38, 12.3, 5.19], "O24": [4.68, 11.65, 13.75], "O25": [2.79, 12.42, 12.19], "O26": [9.25, 10.91, 2.98], "O27": [7.54, -0.59, 10.08], "O28": [14.45, 11.84, 2.8], "O29": [15.32, 9.04, 5.65], "O30": [7.5, 1.92, 3.49], "O31": [13.77, 7.51, 7.34], "O32": [2.96, 8.09, 13.92], "O33": [8.05, 4.69, 2.91], "O34": [3.86, 0.63, 12.33], "O35": [0.86, 11.74, 9.44], "O36": [11.8, 11.4, 2.44], "O37": [4.53, 11.26, 10.05], "O38": [1.59, 0.71, 1.72], "O39": [5.66, 7.35, 14.58], "O40": [6.41, 5.96, 4.95], "O41": [5.16, 14.16, 3.34], "O42": [6.26, 4.53, 14.89], "O43": [10.97, 11.66, 4.98], "O44": [2.15, 10.61, 14.28], "O45": [1.21, 7.3, 3.85], "O46": [2.71, 8.28, 6.01], "O47": [2.48, 6.06, 0.59], "O48": [1.61, 8.01, 11.43], "O49": [3.02, 2.79, 6.29], "O50": [3.92, 9.3, 8.51], "O51": [3.57, -0.01, 6.26], "O52": [0.04, 13.15, 12.0], "O53": [5.75, 1.41, 7.74], "O54": [0.39, 8.53, 13.76], "O55": [9.5, 4.7, 12.18], "O56": [-0.97, 11.02, 7.58], "O57": [8.79, 0.45, 14.3], "O58": [4.68, 4.62, 6.33], "O59": [1.46, 1.26, 4.37], "O60": [5.32, 12.97, 8.17], "O61": [3.41, 4.15, 13.48], "O62": [2.15, 3.82, 3.98], "O63": [4.08, 6.82, 7.68], "O64": [5.48, 3.75, 3.25], "O65": [5.77, 1.68, 1.38], "O66": [7.61, 4.64, 10.55], "O67": [0.95, 3.47, 14.45], "O68": [15.32, 14.36, 8.68], "O69": [1.82, 7.13, 9.02], "O70": [3.18, 13.22, 14.75], "O71": [7.22, 6.05, 12.89], "O72": [12.82, 10.08, 7.37], "O73": [0.56, 13.01, 6.88], "O74": [9.86, 2.79, 2.2], "O75": [5.25, 1.82, 5.08], "O76": [3.35, 1.48, 8.54], "O77": [2.06, 13.84, 10.21], "O78": [3.59, 6.15, 4.65], "O79": [10.97, 9.08, 1.63], "O80": [5.22, 13.01, 11.88], "O81": [1.01, 10.56, 11.9], "W82": [2.88, 4.51, 5.45], "W83": [3.47, 1.08, 10.26], "W84": [5.54, 6.21, 6.75], "W85": [8.1, 6.28, 11.2], "W86": [7.0, 0.78, 9.23], "W87": [1.99, 2.05, 2.68], "W88": [13.01, 11.81, 3.7], "W89": [4.63, 11.38, 8.18], "W90": [3.36, 11.4, 15.31], "W91": [4.3, 1.49, 6.63], "W92": [13.62, 8.93, 6.13], "W93": [6.47, 5.24, 3.3], "W94": [7.61, 1.66, 14.37], "W95": [0.75, 11.34, 7.63], "W96": [2.8, 7.82, 4.11], "W97": [1.26, 12.29, 11.23], "W98": [5.77, 1.7, 3.2], "W99": [4.83, 11.04, 11.89], "W100": [2.71, 8.23, 7.85], "W101": [3.22, 7.78, 0.5], "W102": [7.18, 5.96, 14.72], "W103": [0.7, -0.03, 5.43], "W104": [4.22, 13.72, 13.23], "W105": [9.05, 3.36, 11.13], "W106": [2.44, 4.53, 14.81], "W107": [9.48, 10.79, 4.98], "Zr108": [1.76, 9.12, 12.82]}}, "gap_in_hse06_ev": 3.86, "gap_in_r2scan_ev": 2.8, "levels": [{"charges": "0/−1", "above_valence_edge_in_hse06_ev": 2.0, "below_conduction_edge_in_hse06_ev": 1.86, "above_valence_edge_in_r2scan_ev": 1.1, "notes_on_hse06": ["Here the spin changes on the atoms beside the Zr, and hardly on the Zr itself."]}, {"charges": "−1/−2", "above_valence_edge_in_hse06_ev": 1.5, "below_conduction_edge_in_hse06_ev": 2.36, "above_valence_edge_in_r2scan_ev": 0.73, "notes_on_hse06": ["Here the spin changes on the atoms beside the Zr, and hardly on the Zr itself."]}, {"charges": "−2/−3", "above_valence_edge_in_hse06_ev": 3.41, "below_conduction_edge_in_hse06_ev": 0.44, "above_valence_edge_in_r2scan_ev": 2.74, "notes_on_hse06": ["Here a carrier lies mainly on the film's atoms beyond the defect's first neighbours at charge −3, in a trap that the film has anyway or that the defect made."]}, {"charges": "0/−2", "above_valence_edge_in_hse06_ev": 1.75, "below_conduction_edge_in_hse06_ev": 2.11, "above_valence_edge_in_r2scan_ev": 0.92}], "vertical_levels": [{"from_charge": "−1", "to_charge": "−2", "above_valence_edge_in_hse06_ev": 3.31, "below_conduction_edge_in_hse06_ev": 0.55}], "states_in_hse06": [{"charge": "0", "unpaired_electrons": 0, "carriers": "on or beside the defect", "lowest_of_the_charges_tried_at_fermi_levels": "below 1.75 eV", "formation_energy_in_r2scan_ev": 0.19, "bonds_of_the_added_Zr": "O at 1.89, O at 1.99, O at 2.17, O at 2.18, O at 2.25, O at 2.31, O at 2.40 Å", "new_bonds_between_anions": ["O5–O81 at 1.37 Å"], "other_minima": [{"uncorrected_energy_over_this_in_hse06_ev": 0.5, "unpaired_electrons": 0}, {"uncorrected_energy_over_this_in_hse06_ev": 0.99, "unpaired_electrons": 2}], "unpaired_electrons_tried_in_either_method": [0, 2], "starts": {"HSE06": 4, "r²SCAN": 27}, "largest_force_ev_per_angstrom": 0.03, "relaxed_positions_of_atoms_that_moved_over_0.15_angstrom": {"O1": [1.56, 9.43, 7.88], "O4": [3.66, 9.99, 12.02], "O5": [6.27, 9.73, 12.41], "O7": [5.11, 1.13, 10.34], "O8": [7.68, 2.17, 10.1], "O9": [10.37, 9.17, 4.76], "O10": [-0.79, -0.2, 4.96], "O12": [7.05, 7.49, 10.43], "O13": [1.71, 10.98, 5.87], "O15": [6.0, 0.49, 13.82], "O16": [12.78, 7.98, 4.94], "O17": [3.18, 7.7, 2.27], "O18": [3.05, 11.59, 8.16], "O19": [9.47, 4.76, 7.27], "O21": [6.83, 5.66, 7.78], "O23": [8.57, 12.35, 5.34], "O25": [1.8, 11.76, 12.2], "O26": [9.4, 10.99, 3.06], "O27": [7.25, -0.5, 10.18], "O30": [7.42, 2.06, 3.57], "O34": [3.6, 0.53, 12.48], "O35": [0.76, 11.55, 9.41], "O36": [11.93, 11.5, 2.44], "O37": [5.22, 11.01, 10.07], "O42": [6.2, 4.71, 14.86], "O43": [11.13, 11.75, 4.97], "O44": [2.11, 10.73, 14.49], "O45": [1.2, 7.47, 4.1], "O46": [3.0, 8.24, 6.02], "O48": [1.52, 8.22, 11.24], "O50": [4.07, 9.19, 8.62], "O51": [3.31, 0.06, 6.18], "O52": [-0.96, 12.8, 11.46], "O53": [5.56, 1.32, 7.82], "O55": [9.65, 4.72, 12.18], "O56": [-0.74, 10.7, 7.3], "O57": [8.67, 0.34, 14.14], "O60": [5.4, 12.78, 8.11], "O63": [4.26, 6.75, 7.73], "O68": [15.2, 14.35, 8.78], "O76": [3.13, 1.23, 8.63], "O77": [1.61, 13.9, 10.54], "O78": [3.58, 6.15, 4.5], "O80": [4.34, 12.84, 11.68], "O81": [-0.1, 10.55, 11.75], "W83": [3.3, 1.06, 10.34], "W85": [8.18, 6.49, 11.16], "W86": [6.83, 0.87, 9.3], "W89": [4.75, 11.2, 8.2], "W90": [3.49, 11.32, 15.35], "W95": [0.88, 11.25, 7.49], "W97": [0.68, 12.36, 11.0], "W99": [5.02, 11.05, 11.89], "W100": [2.88, 8.16, 7.85], "W102": [7.26, 6.04, 14.61], "W104": [4.09, 13.74, 13.33], "W105": [9.01, 3.51, 11.12], "W107": [9.64, 10.9, 4.94], "Zr108": [1.56, 9.45, 12.81]}}, {"charge": "−1", "unpaired_electrons": 1, "carriers": "on or beside the defect", "formation_energy_in_r2scan_ev": 1.29, "correction_included_in_hse06_ev": 0.04, "bonds_of_the_added_Zr": "O at 1.94, O at 2.03, O at 2.03, O at 2.08, O at 2.14, O at 2.20 Å", "atoms_with_most_spin": [{"atom": "O54", "spin": 0.92, "from_the_added_atom_angstrom": 2.1, "bonds": "Zr at 2.14, W at 2.17 Å"}], "other_minima": [{"uncorrected_energy_over_this_in_hse06_ev": 0.32, "unpaired_electrons": 1}], "unpaired_electrons_tried_in_either_method": [1], "starts": {"HSE06": 3, "r²SCAN": 15}, "largest_force_ev_per_angstrom": 0.017, "relaxed_positions_of_atoms_that_moved_over_0.15_angstrom": {"O1": [1.6, 9.56, 7.96], "O3": [5.93, 6.21, 1.92], "O4": [3.58, 10.19, 11.93], "O5": [6.12, 9.74, 12.64], "O7": [5.25, 1.16, 10.21], "O8": [7.77, 2.25, 9.96], "O13": [1.86, 11.1, 5.95], "O15": [5.9, 0.5, 13.89], "O17": [3.25, 7.63, 2.35], "O18": [3.19, 11.58, 8.3], "O23": [8.53, 12.34, 5.25], "O25": [2.09, 12.92, 12.6], "O27": [7.46, -0.41, 10.2], "O28": [14.57, 11.7, 2.83], "O29": [15.41, 9.11, 5.9], "O34": [3.77, 0.86, 12.35], "O35": [0.85, 11.92, 9.38], "O36": [11.93, 11.3, 2.46], "O37": [5.37, 11.04, 10.19], "O41": [5.3, 14.1, 3.26], "O43": [11.12, 11.74, 4.94], "O45": [1.21, 7.43, 4.11], "O46": [2.95, 8.29, 6.07], "O48": [1.55, 8.02, 11.28], "O50": [4.09, 9.16, 8.7], "O52": [-0.66, 12.83, 11.59], "O54": [0.42, 8.37, 13.97], "O56": [-0.66, 10.77, 7.42], "O57": [8.6, 0.38, 14.12], "O60": [5.5, 12.84, 8.22], "O70": [3.22, 13.28, 14.92], "O72": [12.86, 9.99, 7.5], "O75": [5.2, 1.67, 5.05], "O80": [4.67, 13.07, 11.76], "O81": [1.02, 10.74, 11.61], "W89": [4.9, 11.24, 8.38], "W95": [0.93, 11.39, 7.66], "W97": [1.0, 12.47, 11.26], "W99": [5.16, 11.01, 12.07], "W100": [2.85, 8.23, 7.91], "W104": [3.95, 13.82, 13.21], "W107": [9.65, 10.86, 5.06], "Zr108": [1.89, 9.28, 12.72]}}, {"charge": "−2", "unpaired_electrons": 0, "lowest_of_the_charges_tried_at_fermi_levels": "above 1.75 eV and below 3.41 eV", "formation_energy_in_r2scan_ev": 2.02, "correction_included_in_hse06_ev": 0.24, "bonds_of_the_added_Zr": "O at 1.91, O at 1.99, O at 2.04, O at 2.06, O at 2.20, O at 2.23 Å", "unpaired_electrons_tried_in_either_method": [0, 2], "starts": {"HSE06": 2, "r²SCAN": 10}, "largest_force_ev_per_angstrom": 0.033, "relaxed_positions_of_atoms_that_moved_over_0.15_angstrom": {"O1": [1.58, 9.56, 7.94], "O4": [3.49, 10.18, 11.89], "O5": [6.05, 9.73, 12.57], "O13": [1.83, 11.1, 5.93], "O14": [10.04, 1.88, 11.72], "O15": [5.88, 0.46, 13.89], "O17": [3.26, 7.64, 2.32], "O18": [3.17, 11.6, 8.24], "O23": [8.53, 12.35, 5.25], "O25": [2.1, 12.88, 12.58], "O27": [7.47, -0.44, 10.18], "O29": [15.41, 9.11, 5.87], "O32": [3.12, 8.1, 13.79], "O34": [3.76, 0.83, 12.33], "O35": [0.83, 11.9, 9.37], "O37": [5.31, 11.05, 10.14], "O42": [6.18, 4.68, 14.92], "O43": [11.12, 11.74, 4.94], "O44": [2.09, 10.73, 14.36], "O45": [1.22, 7.43, 4.07], "O46": [2.94, 8.3, 6.04], "O48": [1.54, 8.02, 11.24], "O50": [4.1, 9.18, 8.65], "O52": [-0.64, 12.85, 11.6], "O54": [0.32, 8.35, 13.81], "O56": [-0.68, 10.78, 7.39], "O57": [8.59, 0.33, 14.07], "O60": [5.48, 12.85, 8.19], "O67": [0.98, 3.3, 14.35], "O69": [1.82, 7.11, 8.84], "O70": [3.21, 13.25, 14.91], "O80": [4.67, 13.03, 11.76], "O81": [0.94, 10.71, 11.63], "W85": [8.12, 6.42, 11.13], "W89": [4.87, 11.26, 8.34], "W94": [7.49, 1.57, 14.27], "W95": [0.92, 11.4, 7.64], "W97": [0.99, 12.42, 11.26], "W99": [5.04, 10.97, 12.02], "W104": [3.93, 13.77, 13.22], "W105": [9.1, 3.48, 11.03], "W107": [9.65, 10.87, 5.03]}}, {"charge": "−3", "unpaired_electrons": 1, "carriers": "some trapped elsewhere in the film", "lowest_of_the_charges_tried_at_fermi_levels": "above 3.41 eV", "formation_energy_in_r2scan_ev": 4.76, "correction_included_in_hse06_ev": 0.28, "bonds_of_the_added_Zr": "O at 1.93, O at 1.99, O at 2.03, O at 2.09, O at 2.15, O at 2.21 Å", "atoms_with_most_spin": [{"atom": "W107", "spin": 0.29, "from_the_added_atom_angstrom": 6.4, "bonds": "O at 1.71, O at 1.86, O at 1.93, O at 1.93, O at 1.94, O at 2.27 Å"}, {"atom": "W96", "spin": 0.23, "from_the_added_atom_angstrom": 6.6, "bonds": "O at 1.68, O at 1.87, O at 1.88, O at 1.95, O at 1.98, O at 2.29 Å"}, {"atom": "W90", "spin": 0.15, "from_the_added_atom_angstrom": 3.7, "bonds": "O at 1.74, O at 1.84, O at 1.89, O at 1.95, O at 2.03, O at 2.09 Å"}], "other_minima": [{"uncorrected_energy_over_this_in_hse06_ev": 0.25, "unpaired_electrons": 1}], "unpaired_electrons_tried_in_either_method": [1], "starts": {"HSE06": 2, "r²SCAN": 8}, "largest_force_ev_per_angstrom": 0.027, "relaxed_positions_of_atoms_that_moved_over_0.15_angstrom": {"O2": [3.74, 1.95, 3.06], "O5": [6.23, 10.12, 11.75], "O6": [10.35, 3.75, 9.94], "O7": [5.52, 1.32, 10.25], "O8": [8.14, 2.13, 10.06], "O12": [6.83, 7.25, 10.44], "O13": [1.24, 10.91, 5.83], "O14": [10.31, 1.93, 11.88], "O15": [6.22, 0.41, 13.94], "O17": [3.17, 7.61, 2.33], "O18": [2.98, 11.58, 7.68], "O20": [7.87, 2.49, 12.87], "O25": [2.93, 12.48, 12.12], "O27": [7.48, -0.5, 9.94], "O28": [14.51, 11.91, 3.01], "O29": [15.29, 8.98, 5.51], "O32": [2.76, 8.11, 14.14], "O34": [4.06, 0.68, 12.32], "O35": [1.03, 11.91, 9.35], "O38": [1.75, 0.67, 1.72], "O39": [5.52, 7.34, 14.5], "O42": [6.1, 4.76, 15.0], "O44": [2.12, 10.78, 14.35], "O45": [1.08, 7.38, 4.05], "O48": [1.36, 8.11, 11.23], "O51": [3.73, 0.04, 6.41], "O52": [0.24, 13.5, 11.73], "O53": [5.89, 1.53, 7.74], "O54": [0.15, 8.42, 13.8], "O55": [9.66, 4.77, 12.29], "O56": [-0.92, 10.93, 7.71], "O57": [8.97, 0.51, 14.43], "O60": [5.32, 12.83, 8.03], "O61": [3.28, 4.06, 13.49], "O66": [7.77, 4.58, 10.61], "O67": [0.82, 3.49, 14.56], "O69": [1.75, 7.06, 8.89], "O70": [3.36, 13.27, 14.72], "O71": [7.15, 5.91, 12.82], "O72": [12.94, 9.93, 7.4], "O76": [3.55, 1.7, 8.58], "O77": [2.43, 13.95, 10.11], "O81": [0.87, 10.88, 11.86], "W83": [3.7, 1.23, 10.27], "W86": [7.16, 0.97, 9.19], "W97": [1.39, 12.43, 11.13], "W105": [9.26, 3.48, 11.2], "Zr108": [1.6, 9.26, 12.84]}}]}